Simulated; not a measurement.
{"formula": "InAl3As4", "space_group": "P-43m", "property": "a dopant's or impurity's charge states, levels and formation energy", "of": {"defect": "I on As's site"}, "series": ["Guests on As's site in InAl3As4 (P-43m)", "I on As's site in different crystals"], "results": {"r²SCAN": {"method": {"name": "r²SCAN supercell at one k-point, searched from several starting structures in PBEsol, corrected for its size, and set against HSE06's band edges, with the energies of the states that are stable or nearly so from a larger supercell of 96 atoms", "program": "VASP 6.6.1 for the supercells and the alignment of the band edges, and our DFT code for the host's permittivities, gap in HSE06 and competing phases, with our own scripts for the search, the relaxations and the size correction", "known_error": "As it's run here, against 16 measured levels of s and p elements on a site (12 in Si or Ge), this method was 0.09 eV off on average, or 7% of the gap (34% at worst), where guessing mid-gap is 31% off. That passed our mark. It gave no value for 2 more. The tests of the method as it's run here weren't blind: the calculation, and our rules for which values count, were refined after results on those cases had been seen, though nothing was fitted to them. Formation energies were checked only for 8 interstitial 3d metals in Si, and were 0.43 eV (16%) from measured ones on average, and mostly too low.", "formation_energies": "They are VASP's, all lowered by 0.03 eV, which is our DFT code's difference from it on single points at a charge of +2, each with its own elements. That is because VASP's PAW files here are lighter."}, "values": {"host_band_gap_in_HSE06_eV": 2.15, "stable_charges": [2, 1, 0], "further_charges_may_be_stable": true, "transition_levels": [{"charges": "+2/+1", "above_valence_band_eV": 1.66, "below_conduction_band_eV": 0.49}, {"charges": "+1/0", "above_valence_band_eV": 1.69, "below_conduction_band_eV": 0.46}], "formation_energy_with_fermi_level_at_valence_band_top_eV": {"+2": 0.07, "0": 3.42}, "formation_energy_with_fermi_level_in_mid_gap_eV": 2.22, "growth_for_these_energies": {"favours_the_defect": "most", "chemical_potentials_from_elements_at_0_K_eV": {"I": -1.06, "As": -0.76}, "in_equilibrium_with": ["the phases into which the crystal would decompose, in its place", "solid InAs from the Materials Project", "solid InI from the Materials Project"]}, "unpaired_electrons": {"+2": 0, "+1": 1, "0": 0}, "capture_of_a_carrier": {"charge_before": 1, "captures": "hole", "zero_phonon_line_eV": 1.66, "relaxation_energy_eV": 0.51, "mean_phonon_energy_meV": 22, "huang_rhys_factor": 22.9, "classical_barrier_to_nonradiative_capture_eV": 0.64, "emission_peak_if_radiative_eV": 1.15, "emission_width_at_300_K_eV": 0.39}}, "bader_charges": {"method": "Bader's partition of r²SCAN's density in our DFT code, on VASP's structures and spins, in units of e. They are usually much smaller than formal charges.", "by_the_cell's_charge": {"+2": {"guest": -0.75, "atom_that_it_replaces": -1.78, "nearest_neighbours": [{"element": "In", "count": 1, "mean_charge": 0.85, "in_the_perfect_crystal": 0.83}, {"element": "Al", "count": 3, "mean_charge": 2.07, "in_the_perfect_crystal": 2.09}]}, "+1": {"guest": -0.71, "atom_that_it_replaces": -1.78, "nearest_neighbours": [{"element": "In", "count": 1, "mean_charge": 0.85, "in_the_perfect_crystal": 0.83}, {"element": "Al", "count": 2, "mean_charge": 2.08, "in_the_perfect_crystal": 2.09}]}, "0": {"guest": -0.82, "atom_that_it_replaces": -1.78, "nearest_neighbours": [{"element": "Al", "count": 3, "mean_charge": 2.06, "in_the_perfect_crystal": 2.09}]}}}, "second_code": {"method": "Our DFT code repeated the stable states in r²SCAN as single points on VASP's structures and spins, with its own PAW files and its own energies of the elements. It then searched each for a lower electronic state, with the spin free and the atoms held. The structures, the band edges, any change in a larger supercell and any hydrogen-like estimate are taken from the first calculation, so those aren't checked.", "levels_above_valence_band": {"(+2/+1)": {"VASP_eV": 1.66, "difference_as_percent_of_the_gap": 0.4}, "(+1/0)": {"VASP_eV": 1.69, "dft_eV": 1.7, "difference_as_percent_of_the_gap": 0.3}}, "formation_energy_from_the_elements_in_mid_gap": {"VASP_eV": 1.95, "dft_eV": 1.92, "difference_as_percent": -1.4}, "search_by_charge": {"+2": "It found no state more than 0.05 eV lower.", "+1": "It found no state more than 0.05 eV lower.", "0": "It found no state more than 0.05 eV lower."}}, "g0w0": {"method": "Our DFT code ran G₀W₀ from r²SCAN, without spin–orbit coupling, on the host's own cell, with a k-mesh of 3×3×3, and on the defect's closed shells, with the supercell's 48 sites and one k-point. A closed shell's quasiparticle gives the level with the atoms held, and our own code corrects that for the cell's size, taking its charge as a point. VASP's energy of the relaxation that follows is added where an electron leaves, and subtracted where one arrives. A level that takes several electrons at once is the mean of its steps. These levels weren't converged in the cell's size or checked against measurements, and a d or f level can depend strongly on the functional from which G₀W₀ starts.", "host's_gap_eV": 2.34, "levels": {"(+2/+1)": {"r²SCAN's_level_as_percent_of_HSE06's_gap": 77, "G₀W₀'s_level_above_its_valence_band_eV": 1.76, "as_percent_of_its_gap": 75, "steps": [{"from_charge": 2, "to_charge": 1, "G₀W₀'s_level_with_the_atoms_held_eV": 1.95, "r²SCAN's_relaxation_energy_eV": 0.14, "change_in_a_larger_supercell_eV": -0.04}]}, "(+1/0)": {"r²SCAN's_level_as_percent_of_HSE06's_gap": 79, "G₀W₀'s_level_above_its_valence_band_eV": 1.76, "as_percent_of_its_gap": 75, "steps": [{"from_charge": 0, "to_charge": 1, "G₀W₀'s_level_with_the_atoms_held_eV": 1.47, "r²SCAN's_relaxation_energy_eV": 0.33, "further_fall_to_the_orientation_as_found_eV": -0.06, "note": "That relaxation is to the final state as relaxed again from its copy nearest the initial structure. The further fall is probably an artefact of this supercell and its k-point. It enters the level as a relaxation does, since the larger supercell's change counts from the orientation as found.", "change_in_a_larger_supercell_eV": 0.02}]}}}}, "HSE06": {"method": {"name": "HSE06 supercell at one k-point, with the atoms relaxed from where r²SCAN left them after a search in PBEsol, and corrected for its size, with r²SCAN's changes of energy in a larger supercell of 96 atoms", "program": "Our DFT code, after the semilocal runs in VASP 6.6.1, with our own scripts for the search, the relaxations and the size correction", "known_error": "As it's run here, against 18 measured levels of s and p elements on a site (13 in Si or Ge), this method was 0.08 eV off on average, or 9% of the gap (36% at worst), and mostly too high, where guessing mid-gap is 32% off. That passed our mark. The tests of the method as it's run here weren't blind: the calculation, and our rules for which values count, were refined after results on those cases had been seen, though nothing was fitted to them."}, "values": {"host_band_gap_eV": 2.15, "stable_charges": [2, 0], "further_charges_may_be_stable": true, "transition_levels": [{"charges": "+2/0", "above_valence_band_eV": 1.68, "below_conduction_band_eV": 0.47}]}}, "DD-RSH-CAM": {"method": {"name": "DD-RSH-CAM supercell at one k-point, with the atoms relaxed from where r²SCAN left them after a search in PBEsol, and corrected for its size, with r²SCAN's changes of energy in a larger supercell of 96 atoms", "program": "Our DFT code, after the semilocal runs in VASP 6.6.1, with our own scripts for the search, the relaxations and the size correction", "known_error": "As it's run here, against 16 measured levels of s and p elements on a site (13 in Si or Ge), this method was 0.10 eV off on average, or 10% of the gap (42% at worst), and mostly too high, where guessing mid-gap is 31% off. That passed our mark. It gave no value for 2 more. The tests of the method as it's run here weren't blind: the calculation, and our rules for which values count, were refined after results on those cases had been seen, though nothing was fitted to them."}, "values": {"host_band_gap_eV": 2.26, "stable_charges": [2, 0], "further_charges_may_be_stable": true, "transition_levels": [{"charges": "+2/0", "above_valence_band_eV": 1.74, "below_conduction_band_eV": 0.52}]}}}, "formation_energy_from_the_elements_in_mid_gap": {"about": "The guest comes from its element at 0 K, and any atom that it replaces returns to its own, so no compound limits their chemical potentials. The Fermi level is in the middle of HSE06's gap, and each method has its own lowest charge there. The elements have r²SCAN's structures and magnetic orders in each method, but for weak moments and moves worth under 0.05 eV, and any change that r²SCAN found in a larger supercell is added in each. Unless it's noted otherwise, the r²SCAN and rev-vdW-DF2 values are VASP's, shifted by our DFT code's difference from it on single points in r²SCAN. The HSE06 value comes from the same code and supercells as its levels, with no dispersion forces. The rev-vdW-DF2 value comes from single points in VASP on r²SCAN's structures and spins, at each charge within 0.5 eV of the lowest in r²SCAN. HSE06's and rev-vdW-DF2's formation energies haven't been checked against measurements.", "r²SCAN": {"program": "VASP, shifted towards our DFT code", "charge": 2, "energy_eV": 1.92}, "HSE06": {"program": "our DFT code", "charge": 2, "energy_eV": 1.86, "by_charge_with_fermi_level_at_valence_band_top_eV": {"+2": -0.29, "0": 3.08}}, "rev-vdW-DF2": {"program": "VASP, shifted towards our DFT code", "charge": 2, "energy_eV": 1.83}, "agreement": {"on_the_sign": "they agree", "spread_eV": 0.09, "spread_as_percent_of_the_mean_size": 5}}, "explaining_quantities": {"about": "These are for the first supercell, and the charges that came out stable, except those whose energy is only an estimate. Each functional relaxes from the last one's structure, and stops once it's predicted to gain under 8 meV more (16 in r²SCAN, after its first step), so distances may be a few hundredths of an Å off its own minimum, or still the last one's. One k-point can split bonds that should be equal, by as much as 6% for a soft centre in a narrow gap, and so a splitting of that size doesn't show a real distortion. A guest's move off its site may be false too. Orbitals are Kohn–Sham ones at the supercell's one k-point, which misses the band edges, and count from that functional's own valence-band top with no correction for the cell's charge, so they aren't transition levels. The nearest atoms needn't all be bonded.", "host_band_edges_on_r²SCAN's_structure_with_the_mean_potentials_aligned": {"r²SCAN": {"valence_band_top_eV": 0.0, "conduction_band_bottom_eV": 1.87}, "HSE06": {"valence_band_top_eV": -0.21, "conduction_band_bottom_eV": 1.94}}, "host_static_permittivity_in_r²SCAN_principal_values": [11.2, 11.2, 11.2], "r²SCAN": {"moments_and_shares": "within VASP's atomic spheres", "nearest_atoms_of_the_replaced_atom_Å": {"Al": [2.47, 2.47, 2.47], "In": [2.61]}, "by_charge": {"+2": {"no_atom_moved_in_this_functional": true, "nearest_atoms_Å": {"Al": [2.85, 2.85, 2.85], "In": [3.01]}, "guest_off_its_site_Å": 0.03, "largest_move_of_a_host_atom_Å": 0.43, "the_cell's_moment_μB": 0, "highest_filled_orbital": {"eV": -0.59, "percent_on_the_guest": 1}, "lowest_empty_orbital": {"eV": 1.95, "percent_on_the_guest": 5}}, "+1": {"nearest_atoms_Å": {"Al": [2.78, 2.78, 3.52], "In": [2.98]}, "guest_off_its_site_Å": 0.02, "largest_move_of_a_host_atom_Å": 1.03, "the_cell's_moment_μB": 1, "moment_on_the_guest_μB": 0.0, "highest_filled_orbital": {"eV": 1.29, "percent_on_the_guest": 1}, "lowest_empty_orbital": {"eV": 2.0, "percent_on_the_guest": 2}}, "0": {"nearest_atoms_Å": {"Al": [2.79, 2.83, 2.85], "In": [3.82]}, "guest_off_its_site_Å": 0.18, "largest_move_of_a_host_atom_Å": 1.38, "the_cell's_moment_μB": 0, "highest_filled_orbital": {"eV": 1.27, "percent_on_the_guest": 1}, "lowest_empty_orbital": {"eV": 2.08, "percent_on_the_guest": 5}}}}, "HSE06": {"moments_and_shares": "Hirshfeld's and Voronoi's, in our DFT code", "nearest_atoms_of_the_replaced_atom_Å": {"Al": [2.47, 2.47, 2.47], "In": [2.6]}, "by_charge": {"+2": {"nearest_atoms_Å": {"Al": [2.85, 2.85, 2.85], "In": [3.03]}, "guest_off_its_site_Å": 0.02, "largest_move_of_a_host_atom_Å": 0.44, "the_cell's_moment_μB": 0, "highest_filled_orbital": {"eV": -0.64, "percent_on_the_guest": 1}, "lowest_empty_orbital": {"eV": 2.26, "percent_on_the_guest": 3}}, "0": {"nearest_atoms_Å": {"Al": [2.8, 2.83, 2.84], "In": [3.74]}, "guest_off_its_site_Å": 0.21, "largest_move_of_a_host_atom_Å": 1.35, "the_cell's_moment_μB": 0, "highest_filled_orbital": {"eV": 1.36, "percent_on_the_guest": 1}, "lowest_empty_orbital": {"eV": 2.39, "percent_on_the_guest": 3}}}}, "DD-RSH-CAM": {"moments_and_shares": "Hirshfeld's and Voronoi's, in our DFT code", "nearest_atoms_of_the_replaced_atom_Å": {"Al": [2.47, 2.47, 2.47], "In": [2.61]}, "by_charge": {"+2": {"no_atom_moved_in_this_functional": true, "nearest_atoms_Å": {"Al": [2.85, 2.85, 2.85], "In": [3.01]}, "guest_off_its_site_Å": 0.03, "largest_move_of_a_host_atom_Å": 0.43, "the_cell's_moment_μB": 0, "highest_filled_orbital": {"eV": -0.64, "percent_on_the_guest": 0}, "lowest_empty_orbital": {"eV": 2.35, "percent_on_the_guest": 3}}, "0": {"nearest_atoms_Å": {"Al": [2.8, 2.83, 2.84], "In": [3.7]}, "largest_move_of_a_host_atom_Å": 1.34, "the_cell's_moment_μB": 0, "highest_filled_orbital": {"eV": 1.37, "percent_on_the_guest": 1}, "lowest_empty_orbital": {"eV": 2.49, "percent_on_the_guest": 3}}}}}, "structure": {"host": {"relaxed_in": "r²SCAN", "relaxed_by": "our DFT code", "cell": {"a": 5.781}, "sites": [["In", "1a", 0, 0, 0], ["Al", "3c", 0, 0.5, 0.5], ["As", "4e", 0.2605, 0.2605, 0.2605]], "starting_structure": "an ordered model of a disordered alloy, made by putting other elements into a structure from the Materials Project or the Crystallography Open Database and relaxing it with the learned potential PET-OMat"}, "defect_in_r²SCAN": {"supercell_vectors_Å": [[-5.781, -5.781, 5.781], [-5.781, 5.781, 5.781], [-5.781, 0.0, -11.561]], "the_16_nearest_atoms_from_the_guest_by_charge_Å": {"+2": [["Al", 1.62, 1.61, -1.7], ["Al", -1.7, 1.61, 1.62], ["Al", 1.62, -1.7, 1.62], ["In", -1.74, -1.74, -1.74], ["As", 0.06, 2.79, 2.8], ["As", 2.82, 2.79, 0.05], ["As", 2.81, 0.04, 2.81], ["As", -0.01, 2.82, -3.02], ["As", -3.03, 2.82, -0.01], ["As", -3.02, -0.02, 2.83], ["As", 2.84, -0.02, -3.01], ["As", 0.0, -3.03, 2.84], ["As", 2.84, -3.03, -0.01], ["As", -3.03, 0.06, -3.02], ["As", 0.07, -3.03, -3.03], ["As", -3.03, -3.03, 0.07]], "+1": [["Al", -1.69, 1.57, 1.56], ["Al", 1.56, 1.57, -1.68], ["In", -1.72, -1.73, -1.72], ["Al", 1.99, -2.11, 1.99], ["As", 0.02, 2.78, 2.8], ["As", 2.8, 2.78, 0.02], ["As", 2.79, 0.06, 2.79], ["As", 2.8, -0.03, -3.01], ["As", -3.02, -0.03, 2.8], ["As", -0.01, 2.81, -3.04], ["As", -3.04, 2.81, -0.01], ["As", 2.83, -3.07, -0.06], ["As", -0.06, -3.08, 2.83], ["As", -3.03, 0.04, -3.03], ["As", -3.04, -3.05, 0.04], ["As", 0.04, -3.05, -3.04]], "0": [["Al", 1.64, -1.56, 1.63], ["Al", 1.66, 1.65, -1.61], ["Al", -1.61, 1.66, 1.66], ["In", -2.2, -2.22, -2.19], ["As", 0.12, 2.86, 2.86], ["As", 2.87, 0.11, 2.87], ["As", 2.88, 2.86, 0.1], ["As", -2.88, 0.22, -2.89], ["As", 0.23, -2.92, -2.9], ["As", -2.9, -2.93, 0.24], ["As", -2.91, 0.06, 2.93], ["As", 2.92, 0.06, -2.92], ["As", 0.09, 2.91, -2.96], ["As", 0.12, -2.96, 2.91], ["As", -2.95, 2.91, 0.09], ["As", 2.92, -2.95, 0.1]]}}}, "notes": {"on all the methods": ["Charges from +2 to 0 were calculated, in a supercell of 48 atoms whose images lie 10.0 Å apart. There, at one mean-value k-point, away from Γ, VASP relaxed 37 defect structures with PBEsol, and then, with r²SCAN, the best at each charge that the defect held. A relaxation stops, often at its first step in the second functional, once it is predicted to gain under 4 meV more in the first or 8 meV in the second (16 after its first step), and that gain is counted. One that runs out of steps may have up to 50 meV left. The size correction (after Kumagai and Oba) uses a static permittivity of 11.2. Of the structures in PBEsol, 20 began from random distortions, at charges of +2, +1 and 0. Where PBEsol left other forms near the best there, the lowest few were relaxed in r²SCAN too. Last, two in PBEsol began from the best structure of a nearby charge. That stage, with its finds carried to nearby charges, lowered the first supercell's own state by 0.11 eV at +1.", "No run was made at a negative charge, since the search stops where PBEsol shows no level of the defect's own for more electrons, so such a state isn't ruled out.", "Only the nearest neighbours are listed, so longer bonds may be left out.", "Every value leaves out spin–orbit coupling, which in r²SCAN narrows the host's gap by 0.10 eV (5%).", "The host was relaxed with its symmetry kept. On a coarser k-mesh that both codes took, VASP's gap with the supercell's PAW files differs from our DFT code's in HSE06 by +0.001 eV (+0.0%), and in DD-RSH-CAM by +0.015 eV (+0.7%).", "DD-RSH-CAM's share of exact exchange comes from the electronic permittivity in r²SCAN, and wasn't made self-consistent. Fitted to the screening in the random-phase approximation on r²SCAN's bands, its inverse range is 1.19 Å⁻¹.", "The search can still miss a lower structure. In 91 settled defects of a random sample, twelve further random starting structures at each charge that they held lowered the least energy at some Fermi level by over 0.1 eV in 11, in r²SCAN's first supercell. The median of those falls was 0.4 eV (17% of the gap), and the largest 1.9 eV. Counting unstable charges too, 27 of 424 states fell by over 0.1 eV. This record's values include no such further random structures.", "At a charge of +1, the stage with random starts replaced the search's earlier state, for a gain of under 0.5 eV. That earlier state didn't go on to any larger supercell or hybrid, where it could be the lower. ", "To scale any error here, 0.1 eV is 4.6% of this crystal's gap in HSE06. The tests and other runs of ours that the methods' notes cite mostly used earlier builds of the programs."], "on r²SCAN": ["Aligned by the mean electrostatic potential, HSE06's valence-band top lies 0.21 eV below r²SCAN's, and its conduction-band bottom 0.07 eV above r²SCAN's, whose gap is 1.87 eV with the supercell's settings. Unless it is said below, a deep level stays put while those edges move, so its depth changes by that edge's shift.", "With r²SCAN, VASP also relaxed the states that are stable or nearly so in a larger supercell, of 96 atoms whose images lie 14.2 Å apart, and corrected them likewise. That changed their energies by −0.04 eV at +2, −0.08 eV at +1 and −0.06 eV at 0. The results include those changes, while the structures and the relaxation that follows a capture are the first cell's. Any other charge takes the change of the nearest one that was repeated. Counting from the valence-band top, the first cell alone gave (+2/0) at 1.69 eV.", "At a charge of +2, it has 3 Al at 2.85 Å and 1 In at 3.01 Å, where As had 3 Al at 2.47 Å and 1 In at 2.61 Å. At a charge of +1, with one unpaired electron and 35% of the atoms' spin on one Al, it has 2 Al at 2.78 Å and 1 In at 2.98 Å, where As had 3 Al at 2.47 Å and 1 In at 2.61 Å (of which 1 Al is now 3.52 Å away), and one Al atom has moved 1.0 Å away from the defect's site. At a charge of 0, it has 3 Al at 2.79 to 2.85 Å, where As had 3 Al at 2.47 Å and 1 In at 2.61 Å (of which 1 In is now 3.82 Å away), and one In atom has moved 1.4 Å away from the defect's site.", "These energies put the crystal 11 meV per atom above its competing phases of other formulas, which is within the functional's error, so it is taken as level with them, which narrows the chemical potentials' range or fixes them.", "At a charge of +1 the defect can capture a hole from the valence-band top, which frees 1.66 eV. The atoms then move, by 3.8 amu^½ Å in mass-weighted distance, and give 0.51 eV to phonons, so the emission peaks at 1.15 eV. By the forces that set off that motion, the phonons' mean energy is 22 meV, and so the Huang–Rhys factor is 23. That makes the band 0.25 eV wide at half its height in the cold, and 0.39 eV at 300 K. The two states' parabolas cross 0.64 eV up, which is the classical barrier to capture without light. Any error in HSE06's gap passes into these energies. Stiff modes rule the phonons' mean energy, so the Huang–Rhys factor is a lower bound. In our tests of an earlier version of this method in GaN, emission peaks were 0.15 to 0.9 eV too low, or 4 to 26% of its gap.", "I₂ is taken as no richer than at 1000 K and 1 bar, and all else is at 0 K.", "The supercell's shape and volume were held, and the strain around this I reaches its images, so the formation energies may be too high or too low.", "The charge +1 is stable by only 0.01 eV, which is within this method's error, so it may not be stable at all.", "The chemical potentials rest on energies at 0 K in r²SCAN, by our DFT code, of the elements, the host and any competing phases, each relaxed within its symmetry and searched for lower magnetic states in small cells. Those phases were picked from lists of known and predicted crystals by earlier calculations and learned potentials' estimates, so one may have been missed. Unmeasured cells that seem to be only the host with a little of the guest weren't counted.", "The formation energy depends only on the difference between the two chemical potentials, and other pairs may give the same."], "on HSE06": ["Our DFT code then relaxed the perfect cell and three of the defect's structures in HSE06, on the same lattice. The perfect cell's atoms moved by up to 0.01 Å, which gained 0.00 eV, and the defect's structures were given the same moves beforehand. The valence-band top and the gap of 2.15 eV are HSE06's by our DFT code for the crystal's own cell, whose atoms were relaxed likewise, but on a k-mesh and with its symmetry kept. That hardly changed the gap.", "At each structure's end our DFT code searched for a lower electronic state, with the net spin free. The atoms were held in that search, so it can miss a state that is lower only once they have moved. For the states that count it found none more than 0.03 eV lower.", "With r²SCAN, VASP also relaxed the states that are stable or nearly so in a larger supercell, of 96 atoms whose images lie 14.2 Å apart, and corrected them likewise. That changed their energies by −0.04 eV at +2, −0.08 eV at +1 and −0.06 eV at 0. HSE06 wasn't run in that cell, and its energies at those charges are given the same changes. Any other charge takes the change of the nearest one that was repeated.", "As the Fermi level rises through the gap, the defect's charge goes from +2 to 0. (+2/0) lies 1.68 eV above the valence-band top and 0.47 eV below the conduction-band bottom. It takes more than one electron at once, but there the charge +1 lies 0.02 eV higher, so near that a negative U isn't shown. No negative state was found to be stable in the gap.", "Counting from the valence-band top, the study from r²SCAN's energies, in the same gap, has (+2/+1) at 1.66 eV; (+1/0) at 1.69 eV.", "At a charge of +2, it has 3 Al at 2.85 Å and 1 In at 3.03 Å, where As had 3 Al at 2.47 Å and 1 In at 2.60 Å. At a charge of 0, it has 3 Al at 2.80 to 2.84 Å, where As had 3 Al at 2.47 Å and 1 In at 2.60 Å (of which 1 In is now 3.74 Å away), and one In atom has moved 1.4 Å away from the defect's site.", "The defect's own relaxation in HSE06 gained 0.00 eV at +2, 0.01 eV at +1 and 0.01 eV at 0.", "The following capture's numbers are only for information, and aren't settled, since one of its two states isn't counted as stable. The atoms then move, by 11.8 amu^½ Å in mass-weighted distance, and give 0.25 eV to phonons, so the emission peaks at 1.42 eV. By the forces that set off that motion, the phonons' mean energy is 27 meV, and so the Huang–Rhys factor is 9.4. That makes the band 0.19 eV wide at half its height in the cold, and 0.28 eV at 300 K. The two states' parabolas cross 2.0 eV up, which is the classical barrier to capture without light. Any error in HSE06's gap passes into these energies. The two charges' structures weren't found in matching places and orientations, and copies that are alike in the crystal can differ in energy in this supercell at its one k-point. So the final state was relaxed again from its copy nearest the initial structure, and ended 0.06 eV lower. The relaxation above is to the state as first found, and is unsure by at least that difference, which is 24% of it. That isn't among the levels above, since the state at a charge of +1 misses being stable by 0.02 eV where it comes nearest. In that state, with one unpaired electron, it has 2 Al at 2.78 Å and 1 In at 2.98 Å, where As had 3 Al at 2.47 Å and 1 In at 2.60 Å (of which 1 Al is now 3.50 Å away), and one Al atom has moved 1.0 Å away from the defect's site."], "on DD-RSH-CAM": ["Our DFT code then relaxed the perfect cell and three of the defect's structures in DD-RSH-CAM, on the same lattice. The perfect cell's atoms hardly moved. The valence-band top and the gap of 2.26 eV are DD-RSH-CAM's by our DFT code for the crystal's own cell, whose atoms were relaxed likewise, but on a k-mesh and with its symmetry kept. That hardly changed the gap. DD-RSH-CAM's share of exact exchange falls from 100% at short range to 11% at long range, which is the inverse of the crystal's electronic permittivity, and is half way between at 0.4 Å.", "At each structure's end our DFT code searched for a lower electronic state, with the net spin free. The atoms were held in that search, so it can miss a state that is lower only once they have moved. For the states that count it found none more than 0.03 eV lower.", "With r²SCAN, VASP also relaxed the states that are stable or nearly so in a larger supercell, of 96 atoms whose images lie 14.2 Å apart, and corrected them likewise. That changed their energies by −0.04 eV at +2, −0.08 eV at +1 and −0.06 eV at 0. DD-RSH-CAM wasn't run in that cell, and its energies at those charges are given the same changes. Any other charge takes the change of the nearest one that was repeated.", "As the Fermi level rises through the gap, the defect's charge goes from +2 to 0. (+2/0) lies 1.74 eV above the valence-band top and 0.52 eV below the conduction-band bottom. It takes more than one electron at once, but there the charge +1 lies 0.00 eV higher, so near that a negative U isn't shown. No negative state was found to be stable in the gap.", "Counting from the valence-band top, the study from r²SCAN's energies, in HSE06's gap of 2.2 eV, has (+2/+1) at 1.66 eV; (+1/0) at 1.69 eV. That puts (+2/+1) 0.49 eV and (+1/0) 0.46 eV below HSE06's conduction-band bottom.", "At a charge of +2, it has 3 Al at 2.85 Å and 1 In at 3.01 Å, where As had 3 Al at 2.47 Å and 1 In at 2.61 Å. At a charge of 0, it has 3 Al at 2.80 to 2.84 Å, where As had 3 Al at 2.47 Å and 1 In at 2.61 Å (of which 1 In is now 3.70 Å away), and lies 0.3 Å off the site, and one In atom has moved 1.3 Å away from the defect's site.", "The defect's own relaxation in DD-RSH-CAM gained 0.00 eV at +2, 0.01 eV at +1 and 0.01 eV at 0.", "The following capture's numbers are only for information, and aren't settled, since one of its two states isn't counted as stable. Its luminescence isn't settled, since too much of its relaxation depends on how the final state lies in the supercell, so these numbers are only for information. The atoms then move, by 11.8 amu^½ Å in mass-weighted distance, and give 0.24 eV to phonons, so the emission peaks at 1.49 eV. By the forces that set off that motion, the phonons' mean energy is 26 meV, and so the Huang–Rhys factor is 9.3. That makes the band 0.18 eV wide at half its height in the cold, and 0.27 eV at 300 K. The two states' parabolas cross 2.3 eV up, which is the classical barrier to capture without light. Any error in DD-RSH-CAM's gap passes into these energies. The two charges' structures weren't found in matching places and orientations, and copies that are alike in the crystal can differ in energy in this supercell at its one k-point. So the final state was relaxed again from its copy nearest the initial structure, and ended 0.06 eV lower. The relaxation above is to the state as first found, and is unsure by at least that difference, which is 26% of it. That isn't among the levels above, since the state at a charge of +1 misses being stable by 0.00 eV where it comes nearest. In that state, with one unpaired electron, it has 2 Al at 2.77 Å and 1 In at 2.96 Å, where As had 3 Al at 2.47 Å and 1 In at 2.61 Å (of which 1 Al is now 3.49 Å away), and one Al atom has moved 1.0 Å away from the defect's site."]}, "run_times": ["HSE06 single point, with a search for lower states, in our DFT code, 2 runs (48 atoms): 124 to 178 s each on 8 vCPUs (AMD EPYC, Intel Xeon).", "HSE06 relaxation, with a search for lower states, in our DFT code, 5 runs (48 atoms): 80 to 353 s each on 8 vCPUs (AMD EPYC, Intel Xeon).", "HSE06 band edges of the host in our DFT code, 2 runs (8 atoms): 7 to 12 s each on 16 vCPUs (AMD EPYC).", "HSE06 relaxation of the host's own cell in our DFT code (8 atoms): 13 s on 8 vCPUs (AMD EPYC).", "DD-RSH-CAM single point, with a search for lower states, in our DFT code, 2 runs (48 atoms): 121 to 532 s each on 8 vCPUs (AMD EPYC, Intel Xeon).", "DD-RSH-CAM relaxation, with a search for lower states, in our DFT code, 5 runs (48 atoms): 56 to 929 s each on 8 vCPUs (AMD EPYC, Intel Xeon).", "DD-RSH-CAM band edges of the host in our DFT code, 2 runs (8 atoms): 8 to 15 s each on 16 vCPUs (AMD EPYC).", "DD-RSH-CAM relaxation of the host's own cell in our DFT code (8 atoms): 19 s on 8 vCPUs (AMD EPYC).", "HSE06 single point of a reference in our DFT code, 2 runs (2 to 4 atoms): 17 to 28 s each on 8 vCPUs (AMD EPYC).", "r²SCAN single point, with a search for lower states, in our DFT code, 4 runs (48 atoms): 37 to 110 s each on 8 vCPUs (AMD EPYC, Intel Xeon).", "r²SCAN single point of a reference in our DFT code, 2 runs (2 to 4 atoms): 3 to 5 s each on 8 vCPUs (AMD EPYC).", "G₀W₀ of the host in our DFT code (8 atoms): 47 s on 16 vCPUs (Intel Xeon).", "G₀W₀ of a doped supercell in our DFT code, 2 runs (48 atoms): 74 to 80 s each on 16 vCPUs (AMD EPYC)."]}